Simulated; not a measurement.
{"formula": "K2ZrGe2O7", "space_group": "C2/c", "property": "point defect", "of": {"defect": "Zr vacancy"}, "method": {"name": "r²SCAN supercell at one k-point, searched from several starting structures in PBEsol, corrected for its size, and set against HSE06's band edges", "program": "VASP 6.6.1, with our DFT code for the band edges and the permittivity, and pydefect 0.10.1 for the correction"}, "notes": ["Charges from +4 to −4 were calculated, in a supercell of 72 atoms whose images lie 9.7 Å apart. There, at one mean-value k-point, away from Γ, VASP relaxed 69 defect structures with PBEsol, and then, with r²SCAN, the best at each charge that the defect held. A relaxation stops, often at its first step in the second functional, once it is predicted to gain under 4 meV more in the first or 8 meV in the second, and that gain is counted. One that runs out of steps may have up to 50 meV left. The size correction (after Kumagai and Oba) uses a static permittivity of 10.4 to 13.9 by axis.", "Only the nearest neighbours are listed, so longer bonds may be left out.", "The remaining notes are on the crystal's structure and ground state.", "The gap in r²SCAN is typically 20 to 30% too narrow, by our tests."], "caution": "Some of these results are doubtful; see the notes after them.", "values": {"stable_charges": null, "transition_levels": null, "formation_energy_with_fermi_level_at_valence_band_top_eV": null, "formation_energy_with_fermi_level_in_mid_gap_eV": null}, "structure": {"cell": {"a": 9.992, "b": 5.56, "c": 12.964, "beta": 105.21}, "sites": [["K", "8f", 0.1502, 0.2088, 0.6795], ["Zr", "4c", 0.25, 0.25, 0], ["Ge", "8f", 0.0363, 0.2811, 0.3781], ["O", "4e", 0, 0.1391, 0.25], ["O", "8f", 0.1221, 0.4488, 0.8716], ["O", "8f", 0.1268, 0.3404, 0.1022], ["O", "8f", 0.1319, 0.0599, 0.4587]], "relaxed_in": "r²SCAN", "starting_structure": "a measured one from the Crystallography Open Database"}, "ground_state": {"method": "r²SCAN", "program": "our DFT code", "energy_above_hull_meV_per_atom": 0, "magnetic_order": "none"}, "notes_on_the_results": {"notes": ["The band edges are HSE06's, by our DFT code, 5.9 eV apart. Aligned by the mean electrostatic potential, HSE06's valence-band top lies 0.79 eV below r²SCAN's, and its conduction-band bottom 0.32 eV above r²SCAN's, whose gap is 4.83 eV with the supercell's settings. Unless it is said below, a deep level stays put while those edges move, so its depth changes by that edge's shift.", "The defect's levels aren't settled, since at a charge of +4, +2 and −2 the whole cell rearranged. Started from the same rearrangement, the perfect supercell gains nothing that matters in PBEsol, so the rearrangement is the defect's own, and reaches too far for this cell.", "The study goes on without counting those runs of the defect, so none of the numbers below is settled. That leaves no calculated state at a charge of +4, though one there may be stable. It may lie far lower, so any formation energy below may be far too high, and any charge beyond those that were calculated is a guess. As the Fermi level rises through the gap, the defect's charge goes from +1 to −1, then −3, then −4. (+1/−1) isn't settled: at a charge of 0, a further hole may well be held like the one before it, but this method can't show by how much. Whatever that state's energy, the charges +1 and −1 cross 2.01 eV above the valence-band top and 3.93 eV below the conduction-band bottom, so the acceptor level is at least that deep. The charge of +1 may not be stable at all, since the state at a charge of 0 may lie lower. (−1/−3) isn't settled: it comes out 2.76 eV above the valence-band top and 3.18 eV below the conduction-band bottom, but would move towards the trapped hole's level by as much as that one is too deep, divided by its change of charge. The crossing (−1/−4) doesn't depend on that, and lies 2.98 eV above the valence-band top. (−3/−4) lies 3.41 eV above the valence-band top and 2.53 eV below the conduction-band bottom: its hole traps itself on a single O (one with 1 Ge and 3 K neighbours). That comes from the closed shell's own orbital, counted from the band edge, which avoids the self-interaction that spreads such a carrier. This level moves with that edge, so HSE06's shift is no part of its depth.", "At a charge of −4, its 6 nearest O (at first 2.08 to 2.12 Å away) move by 0.2 to 0.6 Å outwards. At a charge of −1, with one unpaired electron and 72% of the atoms' spin on one O, one Ge atom nearby moves 1.2 Å towards the site, and then has 5 O at 1.76 to 1.98 Å, and two O have formed a bond of 1.49 Å. At a charge of +1, with one unpaired electron and 83% of the atoms' spin on three O, one O atom nearby moves 2.7 Å, into the empty site, and then has 2 O at 1.46 Å, while one other O atom moves 1.5 Å towards the site. At a charge of −3 the defect has the trapped hole. 85% of its orbital is on one O. The O's bond to Ge, of 1.70 Å, lengthens by 0.09 Å, and its 3 bonds to K, of 2.61 to 2.99 Å, lengthen by between 0.09 and 0.74 Å. The O moves 0.32 Å relative to those neighbours.", "Formation energy, not settled: 6.59 eV with the Fermi level in mid-gap (5.96 eV at the valence-band top and −4.85 eV at the conduction-band bottom), under the conditions of growth that favour the defect most, with a chemical potential, counted from the element at 0 K, of −9.54 eV for Zr, in equilibrium with O₂ gas at 1000 K and 1 bar, solid K₂Ge₄O₉ and solid K₂GeO₃ (structure by analogy). Under the conditions that favour it least, it costs 4.54 eV more. Where the energy is below zero, the defect would form until it had moved the Fermi level.", "At a charge of −2 the defect can capture a hole from the valence-band top, which frees 3.09 eV. Its luminescence isn't settled, since its levels aren't, so these numbers are only for information. The atoms then rearrange, by 15.8 amu^½ Å in mass-weighted distance, and give 1.36 eV to phonons, so the emission peaks at 1.73 eV. Of that relaxation, 0.36 eV is the correction for the cell's size, mostly for the ions' polarisation beyond it. The motion and its forces are only those within the cell. An atom moves by 1.5 Å or more, so that distance is too long if a like site lies nearer. By the forces that set off that motion, the phonons' mean energy is 34 meV, and so the Huang–Rhys factor is 40. That makes the band 0.51 eV wide at half its height in the cold, and 0.67 eV at 300 K. The two states' parabolas cross 0.55 eV up, which is the classical barrier to capture without light. Any error in HSE06's gap passes into these energies. This capture is at the level (−1/−2), 3.09 eV above the valence-band top and 2.85 eV below the conduction-band bottom. That isn't among the levels above, since the state at a charge of −2 misses being stable by 0.33 eV where it comes nearest. In that state, one O atom nearby moves 1.2 Å, and then has 1 O at 1.48 Å, while 4 other O atoms move 0.6 to 0.9 Å.", "At a charge of +4, +3, +2, 0 and −2 at least one starting structure didn't settle, or rearranged the whole cell, and is left out. At a charge of −2 or above, the vacancy's holes can bond the anions around it in many ways. So further starting structures brought those anions together, or moved one towards the empty site. The most promising new structures, if any, were also relaxed in r²SCAN, and count where it finds them clearly lower. A still lower one isn't ruled out.", "These further numbers aren't settled. States at a charge of +4, +2 and −2 aren't counted, since the whole cell rearranged. A state at a charge of 0 isn't counted, since this method can't put a further, loosely held hole on the same footing as the trapped first one. If they are counted, then by r²SCAN's own states, at +4, +2, +1, 0, −1, −2, −3 and −4, without the trapped one, (+4/+2) lies 0.34 eV above the valence-band top, (+2/+1) lies 1.69 eV above the valence-band top, the metastable (0/−1) lies 1.98 eV above the valence-band top, (−1/−2) lies 2.77 eV above the valence-band top and (−2/−4) lies 2.86 eV below the conduction-band bottom."], "on_the_method": {"known_error": "This sort of defect wasn't checked systematically, but donors' levels deeper than 0.1 eV were 0.4 eV from measured ones on average, and anion vacancies' 0.6 eV; formation energies were 0.5 eV off for Schottky and Frenkel pairs, nearly all in halides, and a like calculation of neutral oxygen vacancies was 0.8 eV off."}}, "run_times": {"this_property": ["Our DFT code, r²SCAN single point (24 atoms, 32 k-points): 12 s on 4 vCPUs (AMD EPYC).", "Our DFT code, HSE06 single point with band energies (24 atoms, 15 k-points, bands at 2 k-points): 73 s on 16 vCPUs (Intel Xeon).", "Our DFT code, r²SCAN single point with band energies (24 atoms, 54 k-points, bands at 4 k-points): 30 s on 4 vCPUs (Intel Xeon).", "Our DFT code, r²SCAN DFPT Γ-point phonons, permittivity and Born charges with their ground state (24 atoms, 32 k-points, further k-points of its own for the field's response): 41 s on 16 vCPUs (AMD EPYC).", "pydefect, finite-size charge corrections, 72 runs: 1 to 4 s each on 4 vCPUs, summing to 2.8 min.", "Its runs, timed or not, include those on the perfect crystal, and any on an element, but not those behind its hull of competing phases."]}}